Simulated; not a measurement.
{"formula": "Pd7Al2Si2", "space_group": "Imm2", "property": "plasma frequency and Fermi velocity", "method": {"name": "r²SCAN", "program": "The DFT code and BoltzTraP2 26.3.1", "known_error": "In our tests on 28 metals, its plasma frequencies missed the measured ones by 13% in the median and were mostly too high, most of all in the magnets Fe and FeSn, at 1.7 and 2.6 times the measured."}, "notes": ["BoltzTraP2 interpolated the bands from 537 irreducible k-points. The sums over the Fermi surface are at 300 K, without spin–orbit coupling. The plasma frequency is Drude's, unscreened. All electrons are taken to have one mean free path λ, which isn't calculated. Correlations that make electrons heavier are left out."], "values": {"plasma_frequency_eV": 3.8, "rms_fermi_velocity_1e5_m_per_s": 6.11, "resistivity_times_mean_free_path_1e-16_ohm_m2": 22.5, "lowest_plasma_frequency_eV": 3.16, "highest_plasma_frequency_eV": 4.44, "resistivity_times_mean_free_path_along_best_axis_1e-16_ohm_m2": 16.0, "resistivity_times_mean_free_path_along_worst_axis_1e-16_ohm_m2": 30.1}, "structure": {"cell": {"a": 3.792, "b": 11.701, "c": 7.223}, "sites": [["Pd", "2a", 0, 0, 0], ["Pd", "4d", 0, 0.1169, 0.3814], ["Pd", "4d", 0, 0.3229, 0.5917], ["Pd", "4d", 0, 0.3659, 0.1853], ["Al", "4d", 0, 0.2221, 0.892], ["Si", "2a", 0, 0, 0.6608], ["Si", "2b", 0, 0.5, 0.7473]], "relaxed_in": "r²SCAN", "starting_structure": "a calculated one from the Alexandria database"}, "ground_state": {"method": "r²SCAN", "program": "dft", "energy_above_hull_meV_per_atom": 65, "magnetic_order": "none"}, "notes_on_the_results": {"notes": ["The plasma frequency is 4.44 eV along a, 3.70 along c and 3.16 along b, with a root mean square of 3.80. On their own k-mesh, these sums have 0.22 states per eV and atom at the Fermi level.", "The resistivity times λ is 16.0 × 10⁻¹⁶ Ω m² along a, 26.6 along c and 30.1 along b, with a harmonic mean of 22.5."]}, "run_times": {"this_property": ["r²SCAN single point with band energies, 5 runs (11 atoms, 288 k-points): from 14 s (bands at 221 k-points) to 27 s (bands at 320 k-points) on 16 vCPUs (AMD EPYC), summing to 1.7 min.", "BoltzTraP2, band interpolation and Boltzmann transport, 3 runs (11 atoms, 5 bands): from 5 s (98 irreducible k-points) to 9 s (537 irreducible k-points) on 4 vCPUs (AMD EPYC), summing to 21 s.", "Together these used 29 vCPU-minutes."]}}